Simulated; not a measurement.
{"formula": "TlAg2SrF8", "space_group": "P2/m", "property": "magnetic ground state among collinear orders", "method": {"name": "r²SCAN", "program": "dft", "known_error": "On oxides and halides that come out as metals without a U in our tests, it told rightly whether a magnet has a net moment or is an antiferromagnet in 25 of 44, and gave moments to 32 of 38 that have no magnetic order. Its competing phases and elements may have used any of our builds. Put on one zero, their energies agreed within 0.13 meV per atom in nine of ten, but about one magnetic run in fifty ended in another state."}, "notes": ["The moments are spins alone, and a site's is that within a sphere whose radius is about 0.4 of its atom's shortest bond.", "A label such as F3 counts that element's sites, in the structure's order.", "The values with spin–orbit coupling rest on a further run, with no atom moved and the spins started along c. All the others leave it out.", "Without a U, r²SCAN can turn an insulating oxide or halide with moments into a metal.", "r²SCAN can give a metal moments that are too large, or that the real one lacks, and can choose the wrong order."], "caution": "Some of these results are doubtful; see the notes after them.", "values": {"magnetic_order": "ferromagnetic", "kind_of_order_is_decided_in_this_method": false, "net_moment_μB_per_formula_unit": 1.0, "magnetisation_T": 0.067, "site_moments_μB": {"Ag": 0.33, "F3": 0.06, "F4": 0.08}, "spin_polarisation_at_fermi_level_percent": -100, "whole_band_gap_of_the_insulating_spin_eV": 1.86, "with_spin_orbit": {"sizes_of_spin_moments_μB": {"Ag": 0.31}, "net_spin_moment_μB_per_formula_unit": 0.97}, "without_it_on_the_same_k_points": {"sizes_of_spin_moments_μB": {"Ag": 0.33}, "net_spin_moment_μB_per_formula_unit": 1.0}, "list_of_orders": [{"order": "parallel spins", "energy_meV_per_magnetic_atom": 0}, {"order": "spins opposed in none of the Ag–Ag pairs at 3.80 Å, all at 4.07 Å and none at 5.54 Å", "energy_meV_per_magnetic_atom": 0.7}, {"order": "spins opposed in none of the Ag–Ag pairs at 3.80 Å, none at 4.07 Å and all at 5.54 Å", "energy_meV_per_magnetic_atom": 0.9}, {"order": "spins opposed in none of the Ag–Ag pairs at 3.80 Å, all at 4.07 Å and all at 5.54 Å", "energy_meV_per_magnetic_atom": 0.9}, {"order": "spins opposed in all of the Ag–Ag pairs at 3.80 Å, all at 4.07 Å and none at 5.54 Å", "energy_meV_per_magnetic_atom": 2.4}]}, "structure": {"cell": {"a": 5.538, "b": 4.071, "c": 7.71, "beta": 93.92}, "sites": [["Tl", "1a", 0, 0, 0], ["Ag", "2n", 0.4975, 0.5, 0.2466], ["Sr", "1c", 0, 0, 0.5], ["F", "2m", 0.2388, 0, 0.241], ["F", "2m", 0.2421, 0, 0.7872], ["F", "2n", 0.2329, 0.5, 0.0161], ["F", "2n", 0.2586, 0.5, 0.518]], "relaxed_in": "r²SCAN", "starting_structure": "a calculated one from the Alexandria database"}, "ground_state": {"method": "r²SCAN", "program": "dft", "energy_above_hull_meV_per_atom": 37}, "notes_on_the_results": {"notes": ["By their coarse meshes of k-points, the list's energies can be several meV off.", "The polarisation is averaged over about 0.1 eV, and is negative since it favours the minority spin.", "The magnetic order is undecided, since the lowest states are too close to rank with confidence. One of them has opposed spins and no net moment, and the values are for another.", "This is the lowest state found from 18 collinear starts. The list's distances and energies, per Ag, are from rougher runs with fewer k-points, on the structure relaxed from parallel spins. With the full k-points, and relaxed only where that promised a gain, the best other state lies 0.7 meV per Ag higher. The list leaves out further states, from +2.7 up.", "The ground state's Fermi level lies about 0.3 eV above a gap of about 0.4 eV, with 1 electron between them for every 12 atoms, and about 0.2 eV below a gap of about 1.0 eV, with 1 hole between them for every 12 atoms. It is a half-metal, with its gap in the majority spin."]}}